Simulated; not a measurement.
{"formula": "CsYCdSe3", "space_group": "Cmcm", "property": "the gap and the moments in a hybrid functional", "method": {"name": "a hybrid functional, starting from the crystal as relaxed in r²SCAN+rVV10", "program": "dft", "settings": {"hybrid": "B3LYP"}, "run_in": "B3LYP", "as_run": ["The DFT code calculated the crystal as relaxed in r²SCAN+rVV10, with no atom moved, in B3LYP, which has 20% exact exchange at every range, with parameters fitted to molecules."], "in_general": "Bands and any moments are made self-consistent in the hybrid from the ground state's magnetic order, with atoms held and without spin–orbit coupling. The less a crystal screens, the more exact exchange it needs. In our tests against 125 nonmagnetic solids' measured gaps, HSE06 was mostly nearer where PBE0 gave under 5 eV, which averaged 0.5 too wide. PBE0 was nearer above. Beyond 6.5 eV both fell short. The DFT code gives the levels and the moments, and our own scripts find the band edges among them."}, "notes": ["The DFT code calculated the crystal as relaxed in r²SCAN+rVV10, with no atom moved, in B3LYP, which has 20% exact exchange at every range, with parameters fitted to molecules."], "values": {"band_gap_by_B3LYP_in_eV": 3.47}, "structure": {"cell": {"a": 4.247, "b": 15.82, "c": 11.094}, "sites": [["Cs", "4c", 0, 0.2571, 0.25], ["Y", "4a", 0, 0, 0], ["Cd", "4c", 0, 0.5431, 0.25], ["Se", "4c", 0, 0.9407, 0.25], ["Se", "8f", 0, 0.379, 0.5444]], "relaxed_in": "r²SCAN+rVV10", "starting_structure": "a measured one from the Crystallography Open Database"}, "notes_on_the_results": {"notes": ["Band gap (B3LYP): 3.47 eV, direct, at Γ. r²SCAN+rVV10's own gap is 2.66 eV, from Γ to the zone-boundary point k = (0, 1, 0), and its least direct gap is 2.68 eV. Here k is in the reciprocal axes of the conventional cell."]}, "run_times": {"this_calculation": ["B3LYP single point with band energies (12 atoms, 24 k-points, bands at 3 k-points): 21 s on 16 vCPUs (AMD EPYC)."]}}